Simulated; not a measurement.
{"defect": "a vacancy of O", "place": "4.2 Å into the amorphous Al₂O₃ from interface 1, orthorhombic HfO₂(100) under amorphous Al₂O₃", "stack": "orthorhombic HfO₂(100) on amorphous Al₂O₃", "series": ["the vacancy at site 212 in a stack of orthorhombic Hf₀.₅Zr₀.₅O₂(100) on amorphous Al₂O₃, and in stacks of the same bonding, by the share of Zr among Hf and Zr"], "model": "The clean cell has 285 atoms and is 11.3 × 11.3 Å in the plane. It repeats 13 Å of orthorhombic HfO₂ and 11 Å of amorphous Al₂O₃, with no vacuum. The periodic stack has 13 Å of orthorhombic HfO₂(100), at its own lattice, and 11 Å of amorphous Al₂O₃, with two abrupt interfaces and no hydrogen. The crystal's longest axis is normal to the interfaces, so it is polarised along them, and not across them. The glass was melted and quenched between the crystal's faces, with springs to keep the crystal whole, on the learned potential NEP89, and then annealed on the learned potential PET-MAD, while a restraint kept the layers from polarising along the normal. This one was chosen from 8 that r²SCAN relaxed, by their energies, gaps, built-in fields and odd coordinations. r²SCAN aged it by keeping whichever of 280 local disturbances lowered it, and relaxed its atoms and its period. It is one model of many possible local structures.", "method": "Plane-wave PAW DFT in our DFT code, with waves that fade out about a cutoff of 510 eV and end at 561, the one k-point (¼, ¼, ¼) and 0.01 eV of Gaussian smearing. The meta-GGA r²SCAN and the screened hybrid HSE06 each relaxed all the atoms, at a fixed lattice. The learned potential PET-MAD, which knows no charge, relaxed 52 starts near this site and proposed 16 forms. Rough neutral single points, and then the relaxed states' orbitals, suggested which charges could be stable with the Fermi level between about 0.2 and 6.1 eV on HSE06's scale below. No charge past ±4 was tried, nor past ±2 in a cell that differs from the clean one only by an O atom or an added H. r²SCAN relaxed the likeliest forms, and some that were built by rule, with the charge +2, +1 or 0. In each charge that it held, it also relaxed any new form among the lowest two that another learned potential found from those forms and 32 or more distortions. That search had two rounds, whose starts and forms are counted together, repeats included. The second had more and other distortions, and handed up to twice as many forms to r²SCAN. HSE06 relaxed the lowest of them and further starts, with the charge +2, +1 or 0. Each charge's lowest state was then solved again, in every functional, with a free spin and a search for lower electronic states. A charge counts only if it stays at the defect. Its periodic images are removed by this study's own solution of Komsa and Pasquarello's model, with a Gaussian charge and a fitted dipole between layers of calculated permittivity, lined up at the far atoms. As a check, HSE06 relaxed each state again in a cell of twice the area, without that search. A layer's band edges are calculated apart, in the same functional on a k-mesh, and lined up by the potential at its inner atoms. They are the bulk material's, and lack a thin layer's confinement, though a monolayer's are those of the lone sheet. A crystal's have r²SCAN's shift from spin–orbit coupling, which nothing else has, and a glass's lie in the tails of its bands. No energy has vibrations or temperature.", "known_errors": "Against 10 measured levels of dangling bonds at Si and SiC under SiO₂, HSE06 was 0.58 eV off on average (28% of the gap). That failed our check, as it did no better between like cases than predicting no change. On Si its +1/0 levels were on average 0.31 eV too low (28%), and its 0/−1 levels 0.13 eV too high (12%). On SiC those of a C adatom over a second-layer C, which may not be the measured centre, were 2.01 eV too high (62%). Against 46 measured levels of main-group defects in bulk crystals, placed in the middle of such stacks' channels, HSE06 gave a value for 43, and was 0.13 eV off on average (7% of the gap). That missed our marks, but beat predicting no change between like cases. Against 24 measured levels of transition metals placed likewise, HSE06 was 0.18 eV off on average (13% of the gap). That passed our check. Against 9 measured levels in insulators, which are less surely assigned, HSE06 gave a value for 7, and was 0.54 eV off on average (8% of the insulator's calculated gap), mostly too low. That missed our marks, but beat predicting no change between like cases. Against 36 measured valence offsets at insulators, HSE06 was 0.73 eV off on average (36% of their size), mostly too low. That missed our marks, but beat predicting no change between like cases. HSE06's isotropic hyperfine couplings were a median of 22% from 9 measured ones. That missed our marks, but beat predicting no change between like cases. This stack's HSE06 barrier for electrons from orthorhombic HfO₂ into amorphous Al₂O₃, as a mean over its interfaces, is 0.45 eV (164%) under the difference of their measured barriers on Si, and has the opposite sign, so which side's band edge is the higher is probably wrong here. A 4×4 k-mesh moved r²SCAN's formation energies of seven defects by up to 0.03 eV (about 1%) in a stack on Si that is 12 Å wide, and a Si vacancy's by 0.18 eV (about 5%) in one of 11 Å. The search for forms had one round unless the method says two, and it can miss a lower one, above all in a glass. After one round, a harder search put some charge over 0.1 eV lower in r²SCAN in 18 of 70 random defects, by 0.55 eV on average (19% of those formation energies) and up to 1.3. After two, a third round did so in 8 of 50 others, by 0.47 eV on average (23% of those formation energies) and up to 1.0. A state with fewer than two unpaired electrons had our DFT code's light search for lower electronic states, and its standard one lowered none of 180 such states. In 139 defects, VASP's r²SCAN levels on the same structures differed by 0.02 eV on average (0.8% of the first layer's HSE06 gap).", "notes": ["In a cell of twice the area, charge +2 relaxed to other bonds, which is part of its change there.", "No vacancy was annealed. An ionic glass can close up around an ionised one, so charge +2 may reach lower forms, which would raise its levels. In two bulk cells of amorphous IGZO, anneals gained 0.5 to 0.9 eV, though much of that may have been the glass's own ageing.", "In HSE06 the valence band of amorphous Al₂O₃ reaches into the gap of orthorhombic HfO₂, to 0.45 eV, so a level or a Fermi level under that lies in that band.", "In HSE06 the conduction band of amorphous Al₂O₃ reaches into the gap of orthorhombic HfO₂, to 5.89 eV, so a level or a Fermi level over that lies in that band."], "conventions": "Edges, levels and orbitals count from each functional's own valence edge of orthorhombic HfO₂, where that layer comes nearest to the defect. A formation energy has the Fermi level there, and exchanges atoms with O₂ molecules. Atoms keep their numbers in the clean stack. The near atoms' places count from the defect's centre, with z across the layers. Each is at its periodic image nearest that, so a bond may cross the cell's edge. An IAO charge is an atom's charge in our DFT code's intrinsic atomic orbitals. A distortion includes any shift of whole layers against each other, which so small a cell can exaggerate.", "the_site_in_the_clean_stack_in_HSE06": {"atoms": [{"atom": "O212", "bonds_angstrom": ["Al 1.747", "Al 1.829", "Al 1.904"], "bond_angles_degrees": [98.1, 113.9, 146.7], "iao_charge": -0.89}], "distances_between_its_neighbours_angstrom": [2.82, 3.0, 3.5]}, "band_edges_eV": {"HSE06": {"orthorhombic HfO₂": {"valence": 0.0, "conduction": 6.03}, "amorphous Al₂O₃": {"valence": 0.45, "conduction": 5.89}}, "HISS": {"orthorhombic HfO₂": {"valence": 0.0, "conduction": 6.91}, "amorphous Al₂O₃": {"valence": 0.46, "conduction": 6.96}}, "TASK": {"orthorhombic HfO₂": {"valence": 0.0, "conduction": 5.81}, "amorphous Al₂O₃": {"valence": 0.56, "conduction": 6.67}}, "r²SCAN": {"orthorhombic HfO₂": {"valence": 0.0, "conduction": 4.89}, "amorphous Al₂O₃": {"valence": 0.51, "conduction": 4.88}}, "G₀W₀ from HSE06, in the bulk crystal, on HSE06's scale, with no like correction to the defect's levels": {"known_error": "G₀W₀'s edges aren't shown to be better than the hybrids'. It has no vertex terms or vibrations, its gap of Si is 1.41 eV, or 26% over the 1.12 measured at room temperature, and a start from r²SCAN made seven crystals' gaps 6 to 15% narrower.", "orthorhombic HfO₂": {"valence": -0.82, "conduction": 6.08}}}, "lowest held charges as the Fermi level rises through the gap of orthorhombic HfO₂": {"HSE06": ["+2", "0"], "HISS": ["+2", "0"], "TASK": ["+2", "0"], "r²SCAN": ["+2", "0"]}, "charge_transition_levels": [{"charges": "+2/+1", "eV": {"HSE06": 3.93, "HISS": 4.48, "TASK": 4.12, "r²SCAN": 3.15}, "against orthorhombic HfO₂": {"in the gap": ["HSE06", "HISS", "TASK", "r²SCAN"]}, "in_HSE06": {"both_charges_can_be_the_lowest": false, "mass_weighted_distortion_angstrom_root_u": 11.5, "note": "The two charges differ in their bonds, so the distortion and any relaxation energy include that rebonding, which may have a barrier.", "from the edges of orthorhombic HfO₂, eV": {"over_valence": 3.93, "under_conduction": 2.1}, "from the edges of amorphous Al₂O₃, eV": {"over_valence": 3.48, "under_conduction": 1.96}, "at the fixed atoms of charge +2": {"vertical_level_eV": 5.81, "relaxation_energy_eV": 1.88}, "at the fixed atoms of charge +1": {"vertical_level_eV": 1.37, "relaxation_energy_eV": 2.56}, "eV in a cell of twice the area": 3.96}}, {"charges": "+2/0", "eV": {"HSE06": 3.76, "HISS": 4.39, "TASK": 3.78, "r²SCAN": 3.03}, "against orthorhombic HfO₂": {"in the gap": ["HSE06", "HISS", "TASK", "r²SCAN"]}, "in_HSE06": {"both_charges_can_be_the_lowest": true, "mass_weighted_distortion_angstrom_root_u": 12.6, "note": "The two charges differ in their bonds, so the distortion and any relaxation energy include that rebonding, which may have a barrier.", "from the edges of orthorhombic HfO₂, eV": {"over_valence": 3.76, "under_conduction": 2.27}, "from the edges of amorphous Al₂O₃, eV": {"over_valence": 3.31, "under_conduction": 2.13}, "eV in a cell of twice the area": 3.81}}, {"charges": "+1/0", "eV": {"HSE06": 3.6, "HISS": 4.3, "TASK": 3.44, "r²SCAN": 2.91}, "against orthorhombic HfO₂": {"in the gap": ["HSE06", "HISS", "TASK", "r²SCAN"]}, "in_HSE06": {"both_charges_can_be_the_lowest": false, "mass_weighted_distortion_angstrom_root_u": 6.9, "note": "The two charges differ in their bonds, so the distortion and any relaxation energy include that rebonding, which may have a barrier.", "from the edges of orthorhombic HfO₂, eV": {"over_valence": 3.6, "under_conduction": 2.43}, "from the edges of amorphous Al₂O₃, eV": {"over_valence": 3.15, "under_conduction": 2.29}, "at the fixed atoms of charge +1": {"vertical_level_eV": 5.23, "relaxation_energy_eV": 1.63}, "at the fixed atoms of charge 0": {"vertical_level_eV": 1.42, "relaxation_energy_eV": 2.18}, "eV in a cell of twice the area": 3.66}}], "U = E(q+1) + E(q−1) − 2E(q), in eV, by q": {"+1": {"HSE06": -0.33, "HISS": -0.18, "TASK": -0.68, "r²SCAN": -0.25}}, "charge_states": [{"charge": "+2", "formation_energy_eV": {"HSE06": -0.98, "HISS": -1.77, "r²SCAN": 0.78}, "in_HSE06": {"net_spin_moment_mu_B": 0, "atoms": [{"atom": "Al195", "bonds_angstrom": {"O283": 1.736, "O222": 1.743, "O282": 1.853, "O247": 1.883}, "bond_angles_degrees": [91.0, 95.0, 106.2, 112.1, 114.5, 132.8], "iao_charge": 1.38, "iao_charge_in_the_clean_stack": 1.37}, {"atom": "Al179", "bonds_angstrom": {"O211": 1.777, "O247": 1.812, "O231": 1.832, "O205": 1.997}, "bond_angles_degrees": [94.7, 97.7, 102.0, 116.0, 122.7, 124.1], "iao_charge": 1.35, "iao_charge_in_the_clean_stack": 1.38}, {"atom": "Al152", "bonds_angstrom": {"O230": 1.765, "O228": 1.846, "O243": 1.885, "O231": 1.977, "O285": 2.051}, "iao_charge": 1.32, "iao_charge_in_the_clean_stack": 1.29}, {"atom": "O149", "bonds_angstrom": {"Al157": 2.021, "Al161": 2.074, "Hf42": 2.231, "Hf49": 2.292}, "bond_angles_degrees": [82.2, 88.1, 90.5, 97.5, 152.7, 172.4], "iao_charge": -0.84, "iao_charge_in_the_clean_stack": -0.8}, {"atom": "Al180", "bonds_angstrom": {"O253": 1.773, "O211": 1.808, "O137": 1.854, "O265": 1.855, "O237": 1.87}, "iao_charge": 1.25, "iao_charge_in_the_clean_stack": 1.21}, {"atom": "Al189", "bonds_angstrom": {"O277": 1.72, "O238": 1.754, "O271": 1.772, "O263": 1.784}, "bond_angles_degrees": [85.2, 98.1, 102.4, 115.8, 124.3, 126.1], "iao_charge": 1.4, "iao_charge_in_the_clean_stack": 1.35}, {"atom": "O247", "bonds_angstrom": {"Al179": 1.812, "Al195": 1.883, "Al190": 1.99}, "bond_angles_degrees": [95.7, 130.2, 132.8], "iao_charge": -0.88, "iao_charge_in_the_clean_stack": -0.91}], "distances_across_the_defect_angstrom": {"Al195–Al179": 3.35, "Al179–Al152": 3.42, "Al195–Al152": 3.92}, "new_bonds_angstrom": {"O131–Al165": 2.08, "O149–Al157": 2.02, "Al153–O255": 1.99, "Al172–O274": 2.1, "Al179–O205": 2.0, "Al190–O263": 1.93, "Al195–O247": 1.88}, "broken_bonds_angstrom": {"O149–Al180": 2.81, "Al189–O247": 3.14}, "largest_move_of_a_host_atom_angstrom": {"within 5 Å": 1.01, "beyond": 0.45}, "localised_orbitals": [{"eV": 5.47, "spin": "both", "filling": 0.0, "share_on_the_near_atoms": 0.62, "largest_shares": {"Al195": 0.13, "Al152": 0.12, "O247": 0.08, "O282": 0.05}}], "included_correction_for_periodic_images_eV": 0.32, "near_atoms_angstrom": {"Al195": [-0.18, 1.63, -0.28], "O247": [-1.51, 0.55, 0.51], "Al152": [0.74, -2.12, 0.38], "O282": [1.59, 1.95, 0.14], "Al179": [-2.4, -0.88, -0.16], "O231": [-1.23, -2.25, 0.17], "O283": [-0.3, 1.78, -2.01], "O228": [0.92, -2.13, -1.46], "O217": [2.04, 0.22, -1.97], "O285": [0.21, -1.91, 2.35], "O243": [2.44, -1.55, 0.95], "O222": [-0.67, 3.09, 0.53], "Al197": [2.9, 1.17, -0.75], "O211": [-2.73, -0.22, -1.78], "Al200": [0.74, 0.85, -3.19], "O150": [1.98, 0.23, 2.82], "Al190": [-2.68, 0.79, 2.1], "O253": [-0.55, -0.39, -3.46], "O230": [1.25, -3.78, 0.69], "O237": [-1.93, -2.67, -2.41], "Al180": [-2.19, -1.04, -3.3], "Al157": [-1.58, 2.92, -2.67], "O263": [-2.91, 2.66, 1.67], "O271": [-2.9, 2.77, -1.5], "Al161": [-3.66, 1.29, -2.2], "O205": [-4.32, -1.24, 0.26], "Al189": [-3.71, 2.75, 0.07], "O238": [-4.45, 1.26, -0.49], "O149": [-2.56, 1.67, -3.91], "O137": [-1.88, -2.0, -4.85], "O265": [-3.89, -0.77, -3.97], "Hf42": [-1.27, 2.33, -5.61], "O277": [-5.15, 3.61, 0.44], "Hf49": [-4.39, 1.05, -5.15]}}, "change of HSE06's formation energy in a cell of twice the area, eV": -0.09, "higher_forms_without_the_electronic_search": {"r²SCAN": [{"eV_higher": 0.23, "net_spin_moment_mu_B": 0, "new_bonds_angstrom": {"O131–Al165": 1.94, "O149–Al157": 1.93, "Al153–O255": 2.08, "Al172–O274": 2.07, "Al179–O205": 1.92, "Al195–O220": 1.89}, "broken_bonds_angstrom": {"O149–Al180": 2.86, "Al204–O205": 2.41}}, {"eV_higher": 0.32, "net_spin_moment_mu_B": 0, "new_bonds_angstrom": {"O131–Al165": 2.18, "O149–Al157": 1.92, "Al179–O205": 1.89, "Al190–O263": 1.95, "Al195–O247": 1.76, "Al195–O271": 1.89}, "broken_bonds_angstrom": {"O149–Al180": 2.79, "Al189–O247": 2.95, "Al194–O263": 2.35, "Al195–O282": 3.36, "Al204–O205": 2.42}}]}}, {"charge": "+1", "formation_energy_eV": {"HSE06": 2.95, "HISS": 2.71, "r²SCAN": 3.93}, "in_HSE06": {"net_spin_moment_mu_B": 1, "atoms": [{"atom": "Al195", "bonds_angstrom": {"O283": 1.761, "O222": 1.78, "O282": 1.792}, "bond_angles_degrees": [93.6, 102.4, 114.2], "iao_charge": 1.08, "iao_charge_in_the_clean_stack": 1.37}, {"atom": "Al179", "bonds_angstrom": {"O247": 1.75, "O211": 1.752, "O231": 1.853, "O205": 1.92}, "bond_angles_degrees": [97.1, 100.0, 100.5, 116.3, 117.2, 121.8], "iao_charge": 1.35, "iao_charge_in_the_clean_stack": 1.38}, {"atom": "Al152", "bonds_angstrom": {"O230": 1.809, "O243": 1.907, "O228": 1.934, "O231": 2.004, "O285": 2.046}, "iao_charge": 1.22, "iao_charge_in_the_clean_stack": 1.29}, {"atom": "Al204", "bonds_angstrom": {"O244": 1.874, "O269": 1.906, "O214": 1.908, "O257": 1.93, "O226": 1.964}, "iao_charge": 1.32, "iao_charge_in_the_clean_stack": 1.3}, {"atom": "O205", "bonds_angstrom": {"Al187": 1.805, "Al175": 1.823, "Al179": 1.92}, "bond_angles_degrees": [113.6, 117.5, 118.2], "iao_charge": -0.86, "iao_charge_in_the_clean_stack": -0.9}], "distances_across_the_defect_angstrom": {"Al179–Al152": 3.5, "Al195–Al152": 3.58, "Al195–Al179": 3.76}, "new_bonds_angstrom": {"Al179–O205": 1.92}, "broken_bonds_angstrom": {"Al204–O205": 2.43}, "largest_move_of_a_host_atom_angstrom": {"within 5 Å": 0.89, "beyond": 0.26}, "hirshfeld_spins": {"Al195": 0.46, "Al152": 0.16}, "hyperfine_couplings_MHz": [{"atom": "Al195", "isotope": "Al-27", "isotropic": 799.3, "principal_values": [763.9, 764.2, 870.0]}, {"atom": "Al152", "isotope": "Al-27", "isotropic": 94.8, "principal_values": [87.4, 87.4, 109.5]}, {"atom": "O282", "isotope": "O-17", "isotropic": -40.7, "principal_values": [-52.5, -34.9, -34.6]}, {"atom": "O283", "isotope": "O-17", "isotropic": -31.2, "principal_values": [-40.9, -26.5, -26.3]}], "localised_orbitals": [{"eV": 2.19, "spin": "up", "filling": 1.0, "share_on_the_near_atoms": 0.93, "largest_shares": {"Al195": 0.47, "Al152": 0.14}}, {"eV": 4.8, "spin": "down", "filling": 0.0, "share_on_the_near_atoms": 0.87, "largest_shares": {"Al195": 0.37, "Al152": 0.15}}], "included_correction_for_periodic_images_eV": 0.1, "near_atoms_angstrom": {"Al195": [0.3, 1.65, -0.32], "Al152": [0.7, -1.83, 0.4], "O231": [-1.28, -2.03, 0.16], "O247": [-2.41, 0.78, 0.56], "O228": [1.0, -1.96, -1.51], "Al179": [-2.57, -0.77, -0.24], "O283": [-0.11, 1.86, -2.02], "O217": [2.15, 0.41, -1.9], "O285": [0.17, -1.78, 2.37], "O282": [1.92, 2.27, 0.12], "O243": [2.48, -1.48, 0.97], "O222": [-0.55, 3.02, 0.45], "O211": [-2.78, -0.15, -1.87], "Al200": [0.79, 0.86, -3.23], "O150": [2.01, 0.3, 2.82], "Al197": [3.12, 1.35, -0.74], "O253": [-0.5, -0.4, -3.45], "O230": [1.1, -3.57, 0.69], "O214": [-2.81, -1.05, 2.53], "O205": [-4.39, -1.2, 0.19], "O257": [-4.58, 0.6, 2.5], "O244": [4.81, -1.52, 1.98], "Al204": [-4.69, -1.33, 2.6], "Al175": [-5.6, 0.03, -0.4], "Al187": [-4.86, -2.94, 0.16], "O226": [-4.66, -3.19, 1.99], "O269": [-4.75, -1.43, 4.51]}}, "change of HSE06's formation energy in a cell of twice the area, eV": -0.06, "higher_forms_without_the_electronic_search": {"HSE06": [{"eV_higher": 0.12, "net_spin_moment_mu_B": 1, "new_bonds_angstrom": {"Al153–O255": 2.11, "Al179–O205": 1.96, "Al190–O263": 2.03, "Al195–O247": 2.08}, "broken_bonds_angstrom": {"Al189–O247": 2.83, "Al204–O205": 2.36}}], "r²SCAN": [{"eV_higher": 0.09, "net_spin_moment_mu_B": 1, "new_bonds_angstrom": {"Al179–O205": 1.96, "Al190–O263": 2.02, "Al195–O247": 2.08}, "broken_bonds_angstrom": {"Al189–O247": 2.84, "Al204–O205": 2.36}}, {"eV_higher": 0.22, "net_spin_moment_mu_B": 1, "new_bonds_angstrom": {"Al172–O274": 1.86, "Al179–O205": 1.92, "Al195–O217": 2.01}, "broken_bonds_angstrom": {"Al172–O217": 2.96, "Al204–O205": 2.5}}]}}, {"charge": "0", "formation_energy_eV": {"HSE06": 6.54, "HISS": 7.02, "r²SCAN": 6.84}, "in_HSE06": {"net_spin_moment_mu_B": 0, "atoms": [{"atom": "Al195", "bonds_angstrom": {"O283": 1.798, "O282": 1.815, "O222": 1.819, "Al179": 2.688}, "bond_angles_degrees": [89.9, 91.8, 99.2, 105.1, 109.7, 151.6], "iao_charge": 0.91, "iao_charge_in_the_clean_stack": 1.37}, {"atom": "Al179", "bonds_angstrom": {"O247": 1.759, "O211": 1.78, "O231": 1.851, "Al195": 2.688}, "bond_angles_degrees": [83.3, 94.6, 106.2, 117.7, 120.3, 127.3], "iao_charge": 1.07, "iao_charge_in_the_clean_stack": 1.38}, {"atom": "Al152", "bonds_angstrom": {"O230": 1.817, "O243": 1.845, "O231": 1.898, "O228": 1.93, "O285": 2.177}, "iao_charge": 1.22, "iao_charge_in_the_clean_stack": 1.29}], "distances_across_the_defect_angstrom": {"Al195–Al179": 2.69, "Al179–Al152": 2.91, "Al195–Al152": 3.53}, "new_bonds_angstrom": {"Al179–Al195": 2.69}, "largest_move_of_a_host_atom_angstrom": {"within 5 Å": 0.17, "beyond": 0.08}, "localised_orbitals": [{"eV": 2.12, "spin": "both", "filling": 1.0, "share_on_the_near_atoms": 0.93, "largest_shares": {"Al195": 0.32, "Al179": 0.22, "Al152": 0.08, "O247": 0.08}}], "included_correction_for_periodic_images_eV": 0.0, "near_atoms_angstrom": {"Al195": [0.26, 1.56, -0.35], "Al179": [-1.62, -0.36, -0.37], "Al152": [0.77, -1.86, 0.33], "O231": [-1.11, -2.07, 0.12], "O247": [-2.52, 0.8, 0.6], "O228": [1.08, -2.01, -1.57], "O283": [-0.05, 1.95, -2.08], "O282": [1.89, 2.2, 0.14], "O217": [2.17, 0.41, -1.93], "O243": [2.47, -1.47, 0.93], "O285": [0.16, -1.82, 2.42], "O222": [-0.54, 3.0, 0.42], "O211": [-2.59, -0.09, -1.84], "O150": [1.96, 0.28, 2.83], "Al197": [3.11, 1.33, -0.73], "Al200": [0.83, 0.89, -3.25], "O253": [-0.45, -0.37, -3.48], "O230": [1.18, -3.59, 0.68]}}, "change of HSE06's formation energy in a cell of twice the area, eV": 0.01, "higher_forms_without_the_electronic_search": {"HSE06": [{"eV_higher": 0.14, "net_spin_moment_mu_B": 0, "new_bonds_angstrom": {"Al179–O205": 1.92}, "broken_bonds_angstrom": {"Al204–O205": 2.48}}], "r²SCAN": [{"eV_higher": 0.12, "net_spin_moment_mu_B": 0, "new_bonds_angstrom": {"Al179–O205": 1.92}, "broken_bonds_angstrom": {"Al204–O205": 2.47}}]}}], "to_add_to_HSE06's_formation_energies_eV": {"with O from amorphous Al₂O₃ that is in equilibrium with the element Al": -5.0}, "agreement_of_the_functionals": {"formation_energies_of_one_sign": "2 of 3"}, "run_times": ["r²SCAN relaxation in our DFT code, 17 runs (284 to 285 atoms): 126 to 756 s each on 16 vCPUs (AMD EPYC, Intel Xeon).", "search of the defect's forms with the learned potential PET-MAD, 2 runs (284 atoms): 307 to 349 s each on 16 vCPUs (AMD EPYC, Intel Xeon).", "r²SCAN single point with a search for lower states in our DFT code, 4 runs (284 to 285 atoms): 285 to 3,079 s each on 16 vCPUs (AMD EPYC, Intel Xeon).", "r²SCAN rough single points on the proposed forms in our DFT code, 4 runs (284 atoms): 221 to 368 s each on 16 vCPUs (AMD EPYC, Intel Xeon).", "relaxations with a learned potential, and not DFT, 6 runs (284 atoms): 5 to 19 s each on one shared H100.", "HSE06 relaxation in our DFT code, 6 runs (284 to 285 atoms): 321 to 818 s each on 32 vCPUs (AMD EPYC, Intel Xeon).", "HSE06 single point with a search for lower states in our DFT code (285 atoms): 61 s on one H200.", "HSE06 single point with a search for lower states in our DFT code, 3 runs (284 atoms): 1,303 to 4,610 s each on 32 vCPUs (AMD EPYC, Intel Xeon).", "HISS single point with a search for lower states in our DFT code, 3 runs (284 atoms): 71 to 77 s each on one H100.", "HISS single point with a search for lower states in our DFT code (285 atoms): 80 s on one H200.", "TASK single point with a search for lower states in our DFT code, 3 runs (284 atoms): 18 to 28 s each on one H100.", "TASK single point with a search for lower states in our DFT code (285 atoms): 379 s on 16 vCPUs (AMD EPYC).", "HSE06 single point with a search for lower states in our DFT code, 4 runs (284 atoms): 61 to 167 s each on one H100.", "r²SCAN relaxation in our DFT code (285 atoms): 17 s on one H100.", "HSE06 relaxation in our DFT code, 4 runs (569 to 570 atoms): 36 to 120 s each on one H100."]}